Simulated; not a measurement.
{"formula": "MgFeV(P2O7)2", "space_group": "P1", "property": "surface energy and band edges", "of": {"face": "(0 1 1)", "terminations": ["O, with O at 0.14 Å and MgO at 0.33 Å beneath it as cut", "O, with 3 O at 0.24 Å beneath it as cut"]}, "method": {"name": "r²SCAN+U (U = 2.5 eV on Fe and 1 eV on V) on a slab", "program": "dft"}, "notes": ["The cut breaks 5.7 Mg–O (1.98 to 2.28 Å), 3.8 V–O (1.97 to 2.04 Å) and 1.9 Fe–O (1.91 Å) bonds per nm², for the two new faces together.", "The slab's two sides differ, so its energy and stress are their means, and any pair of numbers is in the order of the terminations.", "In the slab, the orbitals that have a U started from the crystal's own filling. The free atoms were slightly shaken. The outer ions' other fillings weren't searched, and one may lie lower.", "The slab is bare and stoichiometric. A learned potential (PET-OMat) chose its cut and starting positions, from which r²SCAN+U relaxed it, with its middle held.", "The remaining notes are on the crystal's structure and ground state.", "In our tests on oxides, the gap in r²SCAN with a U missed measured ones by 0.5 eV on average, and was about as often too wide as too narrow.", "r²SCAN+U can choose the wrong magnetic order, or give one to a crystal that really has none."], "caution": "Some of these results are doubtful; see the notes after them.", "structure": {"cell": {"a": 4.916, "b": 6.769, "c": 8.079, "alpha": 93.91, "beta": 92.62, "gamma": 105.58}, "sites": [["Mg", "1a", -0.0154, 0.0006, 0.0021], ["Fe", "1a", 0.7456, 0.4897, 0.167], ["V", "1a", 0.8001, 0.0647, 0.6184], ["P", "1a", 0.1629, 0.2612, 0.3144], ["P", "1a", 0.2011, 0.8564, 0.4038], ["P", "1a", 0.411, 0.3142, 0.8084], ["P", "1a", 0.4507, 0.7447, 0.9122], ["O", "1a", 0.0217, 0.2739, 0.4727], ["O", "1a", 0.0386, 0.8854, 0.5531], ["O", "1a", 0.0689, 0.6561, 0.2994], ["O", "1a", 0.1046, 0.1817, 0.807], ["O", "1a", 0.1708, 0.0246, 0.2708], ["O", "1a", 0.1747, 0.7821, 0.9522], ["O", "1a", 0.3929, 0.5426, 0.7886], ["O", "1a", 0.4648, 0.3964, 0.3187], ["O", "1a", 0.5146, 0.8975, 0.4448], ["O", "1a", 0.5466, 0.3085, 0.9801], ["O", "1a", 0.5737, 0.259, 0.6681], ["O", "1a", 0.6369, 0.7233, 0.0668], ["O", "1a", 0.645, 0.9147, 0.825], ["O", "1a", 0.9812, 0.2751, 0.1564]], "relaxed_in": "r²SCAN+U (U = 2.5 eV on Fe and 1 eV on V)", "starting_structure": "a calculated one from the Alexandria database", "slab": {"atoms": 63, "thickness_A": 14.6, "surface_cell": {"a": 4.92, "b": 10.89, "gamma": 97.6}}}, "values": {"mean_surface_energy_J_per_m2": null, "ionisation_energy_eV": null, "electron_affinity_eV": null}, "ground_state": {"method": "r²SCAN+U", "program": "dft", "energy_above_hull_meV_per_atom": 30, "magnetic_order": "ferrimagnetic", "kind_of_order_is_decided_in_this_method": false}, "notes_on_the_results": {"notes": ["Those differ slightly, which adds to the error of any difference between the runs, and can by itself fail a check.", "The slab, or the cell that it's set against, may not have kept the crystal's state of spins and orbitals, since the slab has under a quarter of that cell's gap. So its figures are unreliable, and none is given as a value.", "The remaining notes are on the crystal's structure and ground state.", "The magnetic order is undecided, since the lowest states are too close to rank with confidence."], "on_the_method": {"known_error": "None applies, since it gives no value."}}, "run_times": {"this_property": ["The learned potential PET-OMat, first guess at the structure, which DFT may not use (21 atoms): 51 s on 4 vCPUs (AMD EPYC).", "The learned potential PET-OMat, screening and relaxations of candidate slabs, 5 runs (at most 96 atoms): from 2.0 min (1 face) to 13 min (13 faces) on 16 vCPUs, summing to 24 min.", "r²SCAN+U single point, 16 runs (spin-polarised): from 10 s (21 atoms, 50 k-points) to 15 min (105 atoms, 55 k-points, cell with vacuum) on 16 vCPUs, summing to 73 min.", "r²SCAN+U relaxation in a fixed cell, 6 runs (spin-polarised): from 31 s (21 atoms, 45 k-points, 7 steps) to 3.4 min (42 atoms, 12 k-points, cell with vacuum, 16 steps) on 16 vCPUs, summing to 13 min.", "r²SCAN+U single point, with its SCF unconverged, 3 runs (spin-polarised, cell with vacuum): from 72 min (63 atoms, 77 k-points) to 2.7 h (105 atoms, 48 k-points) on 32 vCPUs (Intel Xeon), summing to 6.1 h.", "r²SCAN+U single point, with its SCF unconverged (105 atoms, 9 k-points, spin-polarised, cell with vacuum): 22 min on 16 vCPUs (AMD EPYC).", "r²SCAN+U single point, 2 runs (spin-polarised, cell with vacuum): 2.4 h (105 atoms, 9 k-points) and 5.3 h (63 atoms, 77 k-points) on 32 vCPUs (Intel Xeon).", "r²SCAN+U single point, out of memory (105 atoms, 48 k-points, spin-polarised, cell with vacuum): 27 s on 32 vCPUs (Intel Xeon).", "r²SCAN+U single point with band energies (21 atoms, 30 k-points, bands at 1 k-point, spin-polarised): 10 s on 16 vCPUs (AMD EPYC).", "HSE06 single point with band energies (21 atoms, 30 k-points, bands at 4 k-points, spin-polarised): 65 s on 16 vCPUs (AMD EPYC).", "Together these used 481 vCPU-hours.", "These runs were for 5 cuts of its faces together."]}}